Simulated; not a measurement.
{"material": "amorphous Fe₈₀B₁₃Si₇", "nominal_atomic_percent": {"B": 13.0, "Fe": 80.0, "Si": 7.0}, "how_its_cells_were_made": "The learned potential PET-OMat-S 1.0 cooled 4 melts of about 100 atoms (starting temperature 2500 to 2700 K) at 69 to 74 K/ps, with its pressure corrected to DFT's, to 45% of their starting temperature, and then to 300 K in a few ps. VASP, in r²SCAN at one k-point, with collinear spin from a ferromagnetic start, then relaxed each glass's atoms and volume at 0 K. So fast a quench leaves more disorder than a real glass has, and the composition may really crystallise or unmix.", "cell": "Number 2 of 4. One cell's values scatter about the glass's.", "atoms_in_the_cell": {"B": 12, "Fe": 78, "Si": 7}, "structure": {"method": "A learned potential's quench, relaxed in r²SCAN by VASP.", "cubic_cell_side_angstrom": 10.243, "positions_angstrom": {"B": [[8.3, 7.54, 9.64], [4.8, 4.69, 6.37], [0.18, 4.04, 3.21], [6.14, 2.21, 1.0], [8.07, 6.99, 5.08], [7.12, 1.92, 7.18], [4.79, 8.09, 5.34], [9.6, 1.05, 0.48], [6.43, 3.23, 4.07], [0.63, 2.15, 8.08], [0.77, 8.72, 5.42], [3.34, 4.0, 7.07]], "Fe": [[6.72, 9.81, 3.17], [10.15, 4.24, 7.82], [1.84, 5.54, 7.52], [6.07, 6.41, 5.67], [5.05, 2.93, 7.83], [0.48, 4.56, 5.36], [9.83, 9.04, 7.48], [9.64, 5.98, 3.85], [2.31, 3.27, 8.88], [8.27, 7.67, 3.0], [10.02, 6.91, 6.1], [7.4, 1.83, 2.72], [0.68, 0.55, 6.13], [7.22, 6.12, 1.39], [9.8, 7.23, 1.08], [6.24, 6.93, 9.63], [5.16, 0.4, 1.26], [2.5, 7.35, 1.44], [8.42, 5.37, 9.55], [6.27, 5.42, 7.79], [1.48, 3.48, 1.5], [3.58, 9.16, 7.9], [9.13, 8.91, 4.82], [5.01, 4.86, 4.17], [4.99, 1.8, 3.15], [8.66, 3.44, 4.14], [4.43, 2.67, 5.4], [3.29, 1.03, 6.84], [8.43, 5.16, 6.27], [4.95, 8.12, 1.38], [4.88, 10.15, 4.94], [7.62, 0.56, 0.63], [6.2, 3.92, 2.17], [9.96, 6.83, 8.55], [9.32, 4.75, 1.67], [0.95, 0.0, 3.73], [7.31, 5.35, 3.82], [1.76, 2.81, 6.48], [8.23, 0.22, 6.49], [1.46, 8.06, 9.54], [10.1, 3.21, 9.93], [7.78, 3.47, 8.28], [2.9, 4.62, 5.12], [7.31, 8.56, 0.94], [9.57, 9.33, 9.95], [1.38, 1.41, 0.07], [3.78, 6.64, 6.56], [4.16, 2.87, 0.66], [6.82, 8.77, 5.54], [6.79, 1.44, 5.1], [1.08, 9.58, 1.37], [6.66, 3.73, 6.0], [3.39, 9.42, 2.85], [2.64, 1.37, 2.09], [7.89, 7.31, 7.35], [0.9, 7.95, 3.25], [9.08, 1.29, 8.63], [4.81, 5.77, 1.63], [2.82, 8.91, 5.21], [5.36, 9.39, 9.51], [1.72, 8.0, 7.16], [6.34, 1.6, 9.24], [5.96, 7.46, 3.45], [6.1, 4.23, 10.0], [0.97, 2.45, 4.22], [1.73, 5.44, 2.93], [4.15, 4.96, 8.76], [3.83, 1.18, 9.24], [5.66, 0.38, 7.22], [3.75, 7.22, 9.38], [7.51, 9.33, 8.61], [0.85, 5.47, 10.07], [8.03, 2.95, 0.54], [1.5, 0.14, 8.42], [9.2, 2.49, 6.37], [3.67, 7.01, 3.7], [9.87, 2.09, 2.2], [9.14, 9.85, 2.29]], "Si": [[2.89, 1.05, 4.49], [3.16, 9.49, 0.27], [2.96, 5.02, 0.55], [3.43, 3.65, 2.89], [9.1, 1.03, 4.34], [1.79, 6.63, 5.11], [5.58, 7.97, 7.55]]}}, "density": {"method": "The volume that VASP's r²SCAN gave after the learned potential's quench.", "known_error": "Against 31 measured amorphous metals it was 3% high on average, and its root-mean-square error in a change was 9%.", "g_per_cm3": 7.24}}